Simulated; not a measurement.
{"formula": "C2H9Cl2NNiO4", "space_group": "P2_1", "property": "effective masses", "method": {"name": "r²SCAN+U+rVV10 without spin–orbit coupling or phonons, as the bare bands' conductivity masses, averaged over each edge's carriers at 300 K", "program": "The DFT code and BoltzTraP2 26.3.1"}, "notes": ["A carrier's mass is the harmonic mean over directions.", "The distance to the next band is the least at one k-point, among the states within 0.1 eV of the edge.", "A density-of-states mass is that of one band with both spins which would hold as many carriers.", "The moments are held in their order, which a real crystal may have lost at 300 K. Another order, even of nearly the same energy, can halve or double a heavy mass.", "Values are capped at 50 mₑ. A heavier mass is only rough, and the interpolation's noise can make it far too light.", "These masses can depend strongly on the U, and with the same U two codes differed by a quarter in one of our tests. Real carriers in such a crystal may hop as small polarons, which are left out.", "Coordinates of k are in the reciprocal axes of the conventional cell.", "The remaining notes are on the crystal's structure and ground state.", "In our tests on oxides of divalent Mn or Ni, the gap in r²SCAN with a U was mostly too narrow, by up to 1.8 eV.", "r²SCAN+U+rVV10 can choose the wrong magnetic order, or give one to a crystal that really has none."], "caution": "Some of these results are doubtful; see the notes after them.", "structure": {"cell": {"a": 8.127, "b": 5.372, "c": 8.282, "beta": 90.51}, "sites": [["N", "2a", 0.1594, 0, 0.3622], ["H", "2a", 0.0751, 0.8752, 0.3153], ["H", "2a", 0.0978, 0.5261, 0.0325], ["H", "2a", 0.1217, 0.6845, 0.8746], ["H", "2a", 0.1298, 0.1749, 0.3211], ["H", "2a", 0.1452, 0.0004, 0.4855], ["H", "2a", 0.3479, 0.7323, 0.3417], ["H", "2a", 0.373, 0.8124, 0.7188], ["H", "2a", 0.4156, 1.0337, 0.3922], ["H", "2a", 0.4704, 0.9071, 0.8729], ["Ni", "2a", 0.2866, 0.2529, 0.8371], ["C", "2a", 0.3292, 0.9293, 0.3167], ["C", "2a", 0.3623, 0.9849, 0.1411], ["O", "2a", 0.1671, 0.5479, 0.938], ["O", "2a", 0.2547, 0.1048, 0.0639], ["O", "2a", 0.4304, 0.9563, 0.7646], ["O", "2a", 0.5032, 0.4129, 0.9178], ["Cl", "2a", 0.0374, 0.0185, 0.7503], ["Cl", "2a", 0.2716, 0.4719, 0.5897]], "relaxed_in": "r²SCAN+U+rVV10 (U = 2.4 eV on Ni)", "starting_structure": "a measured one from the Crystallography Open Database"}, "values": {"electron_mass_mₑ": 26, "electron_masses_by_direction_mₑ": {"at 18° from [101]": 18, "along b": 23, "at 19° from [10−1]": "over 50"}, "electron_density_of_states_mass_mₑ": 9.4, "effective_density_of_conduction_states_at_300_K_per_cm3": 7.2e+20, "conduction_bottom_at": "zone-boundary point k = (0.5, 0, 0)", "distance_to_the_next_conduction_band_of_its_spin_eV": 0.0, "distance_to_the_conduction_bottom_of_the_other_spin_eV": 1.36, "hole_mass_mₑ": 4.9, "hole_masses_by_direction_mₑ": {"normal to the ab plane": 3.1, "along b": 4.7, "along a": 14}, "hole_density_of_states_mass_mₑ": 5.1, "effective_density_of_valence_states_at_300_K_per_cm3": 2.9e+20, "valence_top_at": "near k = (0.38, 0, 0.41)", "distance_to_the_next_valence_band_of_its_spin_eV": 0.0, "distance_to_the_valence_top_of_the_other_spin_eV": 0.37}, "ground_state": {"method": "r²SCAN+U+rVV10", "program": "dft", "energy_above_hull_meV_per_atom": 66, "magnetic_order": "ferromagnetic", "kind_of_order_is_decided_in_this_method": false}, "notes_on_the_results": {"notes": ["Electrons, whose edge lies at the zone-boundary point k = (0.5, 0, 0): 18.4 mₑ at 18° from [101], 23.0 along b and 51 at 19° from [10−1], with a harmonic mean of 25.5. Their density-of-states mass, that of one band with both spins which would hold as many carriers as all their valleys do, is 9.37 mₑ. At the edge's own wavevector, the next band of its spin lies 0.14 eV higher. Among the states within 0.1 eV of the edge, that vertical distance falls to zero. The other spin's edge lies about 1.36 eV higher.", "The remaining notes are on the crystal's structure and ground state.", "The magnetic order is undecided, since the lowest states are too close to rank with confidence.", "The gap depends on the order: in r²SCAN+U+rVV10 and on the same k-points, another state, with opposed spins and no net moment, has a gap that is 0.09 eV wider."], "on_the_method": {"known_error": "We have no test on magnets or on bands as narrow as its electrons' and holes', whose masses depend strongly on the functional and the U, and whose real carriers often hop as small polarons."}}, "run_times": {"this_property": ["r²SCAN+U+rVV10 single point with band energies, 6 runs (38 atoms, 120 k-points, spin-polarised): from 23 s (bands at 2 k-points) to 2.1 min (bands at 281 k-points) on 16 vCPUs (AMD EPYC), summing to 8.3 min.", "BoltzTraP2, band interpolation and Boltzmann transport (38 atoms, 10 bands, 541 irreducible k-points): 5 s on 4 vCPUs (AMD EPYC).", "Together these used 2.2 vCPU-hours."]}}